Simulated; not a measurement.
{"material": "amorphous Si₈₃Al₁₇ oxynitride with 5% N", "nominal_atomic_percent": {"Al": 5.93, "N": 3.26, "O": 61.88, "Si": 28.94}, "how_its_cells_were_made": "The learned potential PET-MAD-S 1.6 cooled 6 melts of about 100 atoms (starting temperature 4000 to 4500 K) at 88 to 99 K/ps, with its pressure corrected to DFT's, to 45% of their starting temperature, and then to 300 K in a few ps. VASP, in r²SCAN+rVV10 without spin, then relaxed each glass's atoms and volume at 0 K. Springs kept the hot anions from pairing. So fast a quench leaves more disorder than a real glass has, and the composition may really crystallise or unmix.", "cell": "Number 2 of 6. One cell's values scatter about the glass's.", "atoms_in_the_cell": {"Al": 6, "N": 2, "O": 62, "Si": 28}, "structure": {"method": "A learned potential's quench, last relaxed in r²SCAN+rVV10 by our DFT code.", "cubic_cell_side_angstrom": 10.848, "positions_angstrom": {"Al": [[3.58, 0.92, 5.27], [8.56, 0.34, 8.66], [2.81, 9.34, 3.29], [6.66, 5.54, 0.41], [9.07, 4.74, 10.1], [5.89, 4.54, 8.8]], "N": [[4.81, 9.7, 1.3], [0.76, 10.61, 8.39]], "O": [[2.69, 3.82, 0.26], [4.65, 1.06, 6.61], [8.74, 0.12, 1.58], [0.02, 6.18, 0.47], [3.28, 4.98, 3.28], [3.72, 4.53, 5.9], [10.73, 10.39, 5.67], [9.42, 3.76, 0.66], [8.41, 6.26, 0.24], [10.11, 4.61, 6.06], [9.42, 2.36, 5.26], [8.36, 0.29, 4.3], [9.8, 8.53, 0.9], [1.05, 8.21, 10.2], [5.82, 6.16, 8.05], [2.32, 0.01, 6.01], [1.53, 1.97, 9.73], [3.43, 6.76, 7.29], [7.83, 7.51, 4.84], [1.94, 6.92, 1.86], [3.24, 2.41, 4.43], [0.08, 0.36, 3.07], [2.75, 9.96, 10.23], [5.07, 4.8, 10.5], [0.36, 10.65, 0.25], [5.72, 6.96, 0.86], [1.33, 8.48, 6.66], [4.98, 8.91, 7.75], [9.55, 9.07, 3.58], [4.05, 10.55, 3.88], [0.45, 2.59, 7.49], [2.17, 10.25, 1.98], [6.09, 8.96, 3.63], [5.95, 2.93, 8.12], [1.22, 8.96, 4.11], [7.31, 4.61, 2.09], [8.55, 10.01, 9.92], [1.23, 1.94, 1.48], [7.34, 4.58, 9.83], [9.67, 1.56, 9.25], [9.82, 4.12, 3.32], [3.63, 4.47, 8.57], [3.56, 1.37, 0.61], [3.64, 7.83, 3.43], [6.68, 0.25, 8.16], [6.02, 6.24, 3.57], [10.32, 7.25, 5.2], [7.02, 1.81, 6.01], [8.15, 2.34, 2.63], [7.37, 8.9, 1.26], [7.78, 4.52, 4.74], [4.87, 0.15, 9.7], [10.1, 4.65, 8.73], [2.65, 6.22, 10.3], [6.32, 0.59, 2.74], [5.4, 7.47, 5.76], [1.43, 5.06, 7.28], [6.15, 8.81, 9.88], [1.85, 6.51, 4.64], [9.31, 6.69, 2.71], [5.42, 3.74, 3.95], [8.88, 0.32, 6.98]], "Si": [[2.73, 6.5, 3.24], [2.25, 2.29, 0.28], [5.35, 10.17, 2.89], [8.81, 3.69, 2.1], [5.95, 8.51, 0.62], [0.34, 1.51, 8.72], [9.22, 7.58, 4.07], [9.3, 3.9, 4.86], [10.7, 10.03, 4.13], [0.92, 0.36, 1.69], [5.99, 1.61, 7.24], [7.92, 0.77, 2.81], [8.66, 9.66, 0.62], [1.46, 6.93, 0.28], [6.62, 4.76, 3.64], [5.65, 9.91, 8.82], [3.85, 3.89, 4.39], [1.01, 7.7, 5.28], [1.12, 10.13, 6.76], [3.49, 4.85, 10.17], [3.94, 10.71, 0.16], [0.06, 4.19, 7.43], [3.02, 5.2, 7.2], [6.27, 7.58, 4.44], [4.97, 7.31, 7.3], [9.57, 6.96, 1.12], [1.19, 9.81, 9.93], [8.46, 1.14, 5.7]]}}, "density": {"method": "The volume that VASP's r²SCAN+rVV10 gave after the learned potential's quench.", "known_error": "It was 4% from the measured density (root mean square) in 45 oxide glasses and dense films.", "g_per_cm3": 2.56}, "thermal_conductivity": {"method": "Calculated by the harmonic theory of Allen and Feldman, in r²SCAN+rVV10 without spin, by our plane-wave PAW DFT code. That relaxed the cell's atoms again at its volume, to 0.003 eV/Å, and found its force constants by perturbation theory, at 500 eV and Γ. They were interpolated to 4×4×4 wavevectors, with the long-ranged forces of the Born charges. A mode's diffusivity sums its couplings to the others by the heat flux, and we gave that sum's delta function a Gaussian's standard deviation of 1.6 meV, which is four spacings of the lower half of the modes. The modes have Bose–Einstein statistics, and the structure is frozen at every temperature. Anharmonicity, the long free paths of sound waves, any electrons' heat and a film's interfaces are left out.", "known_error": "It usually reads low, and it failed its check on films. For about 55 bulk oxide glasses at room temperature, it gave a median 0.8 of the measured value, and 0.65 to 1.1 for eight in ten. About a quarter of those were measured as diffusivities, which we multiplied by our own heat capacities. For 19 oxide and nitride films the median was 0.8 too, but that range was 0.5 to 1.6, and it predicted the changes between one laboratory's films no better than assuming none. In–Zn and In–Ga–Zn oxides read 0.45 to 0.75, and no oxide of Hf or Zr could be checked. Other temperatures are nearly unchecked, and the cold values can be much lower still, as Si₃N₄'s was at 100 K.", "at_300_k_w_per_m_k": 1.02, "along_x_y_and_z_at_300_k_w_per_m_k": [0.99, 1.0, 1.06], "by_temperature_w_per_m_k": {"100 K": 0.463, "150 K": 0.671, "200 K": 0.821, "250 K": 0.932, "300 K": 1.02, "400 K": 1.13, "500 K": 1.2, "600 K": 1.25}}, "dielectric_response": {"method": "Perturbation theory in r²SCAN+rVV10 by our DFT code, on a shifted 2×2×2 mesh, with the ions' part from the harmonic modes at Γ. One soft mode can dominate that part in a cell.", "known_error": "These weren't themselves checked against measurements. In 356 oxide cells both constants were a median 2% above those of a method in VASP, whose static constant erred by about 25% against measured oxides. That one was 1.6 to 1.8 times too high for five of nine films with much La or Zr, and only 0.4 to 0.6 of the four highest measured constants, those of Nb₂O₅, SrTa₂O₆, LaLuO₃ and a bismuth borate.", "electronic_dielectric_constant": 2.41, "static_dielectric_constant": 5.21, "mean_born_charges_e": {"Al": 2.82, "N": -2.03, "O": -1.67, "Si": 3.24}}, "run_times": ["r²SCAN+rVV10 relaxation, perturbation theory with a field and Allen–Feldman sums in our DFT code (98 atoms): 337 s on 16 vCPUs (AMD EPYC)."]}